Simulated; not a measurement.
{"formula": "Fe2RuIr9", "space_group": "P4/mmm", "property": "Mössbauer parameters", "of": {"nucleus": "193Ir"}, "method": {"name": "r²SCAN", "program": "dft", "known_error": "These runs use the DFT code's usual PAW data, as the ground state did."}, "notes": ["The hyperfine field rests on the calculated magnetic order, leaves out its orbital and dipolar parts, which can be as large, and isn't given as a value. It has hardly been tested at this nucleus, and may be several times off.", "Spin–orbit coupling is left out, which can move the gradients at and beside Ir. In our tests it moved some heavy elements' by next to nothing, and Bi's in Bi₂Se₃ by over half.", "The gradients are those of the magnetic state, whose order, uneven filling of the orbitals or slight distortion can give a site a gradient or an asymmetry that the structure's symmetry forbids.", "A range runs over a site's atoms, which the magnetic state makes differ.", "The remaining notes are on the crystal's structure and ground state.", "r²SCAN puts the magnetic metals Cr, Fe and Co too low in energy beside many of their compounds, so one that has been made can seem unstable, most of all where that element is among its competing phases.", "r²SCAN can give a metal moments that are too large, or that the real one lacks, and can choose the wrong order."], "caution": "Some of these results are doubtful; see the notes after them.", "structure": {"cell": {"a": 3.81, "c": 11.477}, "sites": [["Fe", "2g", 0, 0, 0.3374], ["Ru", "1a", 0, 0, 0], ["Ir", "1c", 0.5, 0.5, 0], ["Ir", "2e", 0, 0.5, 0.5], ["Ir", "2h", 0.5, 0.5, 0.3331], ["Ir", "4i", 0, 0.5, 0.1655]], "relaxed_in": "r²SCAN", "starting_structure": "a calculated one from the Alexandria database"}, "values": {"sites": {"Ir1": {"isomer_shift_mm_per_s": 0.51, "quadrupole_splitting_mm_per_s": -0.19, "Vzz_1e21_V_per_m2": -1.17, "asymmetry": 0.62, "Vzz_axis": "along c", "contact_hyperfine_field_T": null}, "Ir2": {"isomer_shift_mm_per_s": {"from": 0.38, "to": 0.43}, "quadrupole_splitting_mm_per_s": {"from": -0.94, "to": -0.51}, "Vzz_1e21_V_per_m2": {"from": -6.07, "to": -3.28}, "asymmetry": {"from": 0.05, "to": 0.22}, "Vzz_axis": "at right angles to c", "contact_hyperfine_field_T": null}, "Ir3": {"isomer_shift_mm_per_s": 0.32, "quadrupole_splitting_mm_per_s": -0.79, "Vzz_1e21_V_per_m2": -5.09, "asymmetry": 0.03, "Vzz_axis": "along c", "contact_hyperfine_field_T": null}, "Ir4": {"isomer_shift_mm_per_s": 0.4, "quadrupole_splitting_mm_per_s": {"from": -0.58, "to": -0.55}, "Vzz_1e21_V_per_m2": {"from": -3.75, "to": -3.55}, "asymmetry": {"from": 0.19, "to": 0.23}, "Vzz_axis": "at right angles to c", "contact_hyperfine_field_T": null}}, "mean_isomer_shift_mm_per_s": 0.4}, "ground_state": {"method": "r²SCAN", "program": "dft", "energy_above_hull_meV_per_atom": 7, "magnetic_order": "antiferromagnetic"}, "notes_on_the_results": {"notes": ["The parameters are for atoms at rest. Velocities are for the γ ray of 73 keV. The splitting has the sign of eQVzz, for the ground level's tabulated quadrupole moment Q of +751 mb (Stone, IAEA, INDC(NDS)-0833, 2021). A site's number counts its element's sites in the structure's order.", "At Ir1, a coarser mesh of k-points changes the quadrupole splitting by 0.04 mm/s.", "At Ir1 the calculation gives a contact hyperfine field of zero.", "At Ir2, a coarser mesh of k-points changes the quadrupole splitting by 0.05 mm/s.", "At Ir2 the calculation gives a contact hyperfine field of zero.", "At Ir3 the calculation gives a contact hyperfine field of zero.", "At Ir4, a coarser mesh of k-points changes the quadrupole splitting by 0.05 mm/s.", "At Ir4 the calculation gives a contact hyperfine field of size 0.0 to 13.1 T.", "By Löwdin's projections in the DFT code, Ir2's d orbitals hold 7.95 electrons, and dxy + dx²−y² − (dxz + dyz)/2 − dz² is +0.09, with z along the axis of Vzz; Ir3's d orbitals hold 7.95 electrons, and dxy + dx²−y² − (dxz + dyz)/2 − dz² is +0.10, with z along the axis of Vzz; Ir4's d orbitals hold 7.89 electrons, and dxy + dx²−y² − (dxz + dyz)/2 − dz² is +0.05, with z along the axis of Vzz. These counts move charge from anions to cations, so they compare only between sites with like neighbours, and to about 0.03 electron. A positive imbalance makes Vzz more positive, but uneven p orbitals, which aren't counted, often outweigh it.", "The isomer shift is against Ir metal, from the density at the nucleus by a straight line that is fitted to the measured shifts of 7 sites. So few sites make the known error itself unsure, and five of them are complex ions, which we calculated in salts of our own choice."]}, "run_times": {"this_property": ["r²SCAN single point with electric field gradients (24 atoms, 528 k-points, spin-polarised): 5.5 min on 16 vCPUs (Intel Xeon).", "r²SCAN single point with electric field gradients on a coarser k-mesh as a check (24 atoms, 270 k-points, spin-polarised): 2.7 min on 16 vCPUs (Intel Xeon).", "r²SCAN single point (24 atoms, 270 k-points, spin-polarised): 62 s on 16 vCPUs (AMD EPYC).", "Together these used 2.5 vCPU-hours."]}}